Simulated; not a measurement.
{"formula": "Ba3Bi2O8", "space_group": "R-3m", "property": "Seebeck coefficient against doping and temperature", "of": {"carriers": "holes"}, "method": {"name": "Boltzmann equation at a constant relaxation time, on HSE06's bands with spin–orbit coupling", "program": "The DFT code and BoltzTraP2 26.3.1", "known_error": "In our only tests with gaps over 1 eV in r²SCAN, on three oxides and TiCoSb, whose gaps reach 2.2 eV, it fell short of all 14 measured coefficients, typically by a third. Our tests had bands that were fitted to HSE06's levels at fewer k-points."}, "notes": ["Each mass is that of one parabolic band with as many holes and the same conductivity or Seebeck coefficient.", "The values without an axis are for grains of all orientations side by side.", "While one sign of carrier conducts, the coefficient depends on how the relaxation time changes with energy, and not on its length. The second set of values has scattering in proportion to the density of states, which in doped crystals missed measurements by more, nearly always falling short, and sometimes had the wrong sign.", "Doping only moves the Fermi level in the static crystal's bands, which is crude at 10²¹ per cm³. Phonon drag and polarons are left out, and whether the crystal can be so doped or so heated isn't calculated.", "The remaining notes are on the crystal's structure and ground state.", "The gap in r²SCAN is typically 20 to 30% too narrow, by our tests."], "values": {"net_doping_per_cm3": [1e+18, 1e+19, 1e+20, 1e+21], "seebeck_coefficient_microvolt_per_K": {"300 K": [558, 362, 185, 88], "600 K": [700, 502, 311, 154], "900 K": [777, 579, 383, 202]}, "seebeck_coefficient_with_scattering_by_density_of_states_microvolt_per_K": {"300 K": [480, 284, 104, 6], "600 K": [594, 397, 204, 49], "900 K": [672, 474, 278, 99]}, "seebeck_coefficient_by_axis_microvolt_per_K": {"a": {"300 K": [599, 403, 227, 108], "600 K": [744, 546, 352, 181], "900 K": [809, 610, 413, 224]}, "c": {"300 K": [538, 342, 160, 60], "600 K": [660, 462, 270, 114], "900 K": [736, 538, 342, 163]}}, "conductivity_over_relaxation_time_1e18_per_ohm_m_s": {"300 K": [0.018, 0.18, 1.6, 10], "600 K": [0.011, 0.11, 1.1, 8.5], "900 K": [0.0077, 0.077, 0.75, 6.5]}, "conductivity_over_relaxation_time_by_axis_1e18_per_ohm_m_s": {"a": {"300 K": [0.0092, 0.091, 0.9, 8.6], "600 K": [0.0082, 0.082, 0.81, 7.6], "900 K": [0.0066, 0.066, 0.66, 6.1]}, "c": {"300 K": [0.037, 0.36, 3.0, 13], "600 K": [0.018, 0.18, 1.6, 10], "900 K": [0.0099, 0.099, 0.95, 7.2]}}, "fermi_level_below_the_valence_band_top_eV": {"300 K": [-0.1, -0.04, 0.03, 0.14], "600 K": [-0.29, -0.17, -0.04, 0.1], "900 K": [-0.51, -0.33, -0.15, 0.04]}, "conductivity_mass_in_electron_masses": {"300 K": [1.5, 1.6, 1.7, 2.8], "600 K": [2.5, 2.5, 2.6, 3.3], "900 K": [3.7, 3.7, 3.7, 4.3]}, "seebeck_mass_in_electron_masses": {"300 K": [1.7, 1.7, 1.8, 3.1], "600 K": [2.5, 2.5, 2.6, 3.2], "900 K": [3.0, 3.0, 3.0, 3.2]}, "highest_power_factor_over_relaxation_time_1e10_W_per_m_K2_s": {"300 K": 7.8, "600 K": 20, "900 K": 26}, "doping_at_that_power_factor_per_cm3": {"300 K": 1e+21, "600 K": 1e+21, "900 K": 1e+21}, "seebeck_coefficient_at_that_power_factor_microvolt_per_K": {"300 K": 88, "600 K": 154, "900 K": 202}, "with_a_coefficient_of_at_least_100_microvolt_per_K": {"highest_power_factor_over_relaxation_time_1e10_W_per_m_K2_s": {"300 K": 7.1}, "doping_at_that_power_factor_per_cm3": {"300 K": 6e+20}, "seebeck_coefficient_at_that_power_factor_microvolt_per_K": {"300 K": 101}}, "gap_of_these_bands_eV": 2.94}, "structure": {"cell": {"a": 6.215, "c": 21.662}, "sites": [["Ba", "3a", 0, 0, 0], ["Ba", "6c", 0, 0, 0.199], ["Bi", "6c", 0, 0, 0.406], ["O", "6c", 0, 0, 0.3144], ["O", "18h", 0.1579, 0.8421, 0.1024]], "relaxed_in": "r²SCAN", "starting_structure": "a calculated one from the Open Quantum Materials Database"}, "ground_state": {"method": "r²SCAN", "program": "dft", "energy_above_hull_meV_per_atom": 99, "magnetic_order": "none"}, "notes_on_the_results": {"notes": ["HSE06's levels were calculated at every k-point. A rough fit to them, from r²SCAN's bands, served only to choose the first of those k-points.", "The bands have a gap of 2.94 eV, against a gap of 1.92 eV in r²SCAN with spin–orbit coupling.", "Within 0.3 eV of their top, the valence bands have maxima at Γ (one valley), at Γ (one valley, 0.09 eV lower) and at Γ (one valley, 0.19 eV lower).", "The sums count the calculated bands' states within 1.2 eV of the band edges, with BoltzTraP2's limit on the Fermi function's argument (fd._FD_XMAX) set to 60. For the second set, our script finds the mean squared velocity at each energy in bins of 0.005 meV, on up to eight randomly shifted k-meshes.", "BoltzTraP2 interpolated the bands from 58 k-points that symmetry leaves distinct, and misses further points near the edges by about 3 meV. As a check, the sums were repeated with those further points in the interpolation, with other random shifts. That changes the given tables of Seebeck coefficients and conductivities by 2% or less, with a coefficient's size taken as at least 86 μV/K and at most 500.", "The highest power factor is sought among the dopings of 10¹⁷ to 10²¹ per cm³ that give the coefficient the carriers' own sign, and leave the Fermi level within 0.5 eV of the gap. At 300, 600 and 900 K it is still rising at one of those limits. At 300 K its coefficient is under 100 μV/K in size, so the carriers' own conduction of heat would leave a poor thermoelectric."]}, "run_times": {"this_property": ["r²SCAN+SOC single point with band energies, 4 runs (13 atoms, 50 k-points): from 9 s (bands at 12 k-points) to 19 s (bands at 38 k-points) on 16 vCPUs (AMD EPYC), summing to 53 s.", "Gaussian-process model of a hybrid's correction to the bands, 4 runs: 1 to 2 s each on 4 vCPUs (Intel Xeon), summing to 5 s.", "HSE06+SOC single point with band energies, 3 runs (13 atoms, 16 k-points, light settings): from 97 s (bands at 14 k-points) to 2.1 min (bands at 18 k-points) on 16 vCPUs (AMD EPYC), summing to 5.5 min.", "HSE06+SOC single point with band energies (13 atoms, 16 k-points, bands at 78 k-points, light settings): 13 min on 16 vCPUs (Intel Xeon).", "BoltzTraP2, band interpolation and Boltzmann transport, 2 runs (13 atoms, 17 bands): 29 s (58 irreducible k-points) and 32 s (78 irreducible k-points) on 4 vCPUs (AMD EPYC).", "BoltzTraP2, band interpolation and search for valleys (13 atoms, 17 bands, 58 irreducible k-points): 3 s on 4 vCPUs (AMD EPYC).", "Together these used 5.1 vCPU-hours."]}}